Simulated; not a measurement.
{"formula": "Sc2Te3", "space_group": "C2/m", "property": "electronic permittivity and Born charges", "method": {"name": "HSE06 perturbation theory, with the ions held, on the structure from r²SCAN+rVV10", "program": "dft", "known_error": "In our tests of HSE06 on 19 crystals without moments, the electronic permittivity was typically 2% from the measured one, and at worst 35% too low."}, "notes": ["The structure's stability wasn't tested in HSE06.", "The remaining notes are on the crystal's structure and ground state.", "With spin–orbit coupling a gap in r²SCAN+rVV10 is usually too narrow, so it needn't be nearer the real one than the gap without."], "caution": "Some of these results are doubtful; see the notes after them.", "values": {"electronic_permittivity": null, "refractive_index": null, "principal_refractive_indices": null, "birefringence": null, "reflectance_below_the_gap": null, "electronic_polarisability_Å3_per_formula_unit": null, "electronic_permittivity_tensor": null, "born_charges_e": null}, "structure": {"cell": {"a": 7.126, "b": 12.337, "c": 7.16, "beta": 109.52}, "sites": [["Sc", "2a", 0, 0, 0], ["Sc", "2d", 0, 0.5, 0.5], ["Sc", "4g", 0, 0.3355, 0], ["Te", "4i", 0.2483, 0, 0.7453], ["Te", "8j", 0.2491, 0.3336, 0.7496]], "relaxed_in": "r²SCAN+rVV10", "starting_structure": "a calculated one from the Alexandria database"}, "ground_state": {"method": "r²SCAN+rVV10", "program": "dft", "energy_above_hull_meV_per_atom": 0, "magnetic_order": "none"}, "notes_on_the_results": {"notes": ["The numbers that follow are only as calculated, and are too unsure to count as results. The response to a field didn't converge with the k-points of our usual mesh, and no finer one was run. The DFT code puts the error of ε∞ at 0.52.", "Electronic permittivity ε∞, with the ions held: 10.35 along b, and from 9.66 to 10.44 in the plane of a and c, with a mean of 10.15. Well below the gap and above the vibrations, the mean gives a refractive index of 3.186, and the birefringence is 0.122.", "Born charges in e, as means over directions: Sc1 +3.58 (principal values +2.43, +3.04 and +5.28), Sc2 +4.76 (principal values +3.73, +3.80 and +6.74), Sc3 +3.58 (principal values +2.41, +3.64 and +4.69), Te1 −2.49 (principal values −3.81, −2.21 and −1.46), Te2 −2.63 (principal values −4.00, −2.30 and −1.59).", "Where the gap without exact exchange is narrow or closed, as it is here, HSE06's electronic permittivity can be far off.", "Spin–orbit coupling closes the gap in r²SCAN+rVV10, so these values, which leave it out, may be far off.", "The remaining notes are on the crystal's structure and ground state.", "In r²SCAN+rVV10, a gap as narrow as this crystal's is often half the real one, or less.", "Spin–orbit coupling takes the ground state's density of states at the Fermi level from 0.00 to 0.02 per eV per atom."]}, "run_times": {"this_property": ["HSE06 single point (10 atoms, 3×3×3 k-mesh): 18 s on 16 vCPUs (AMD EPYC).", "HSE06 DFPT permittivity and Born charges with their ground state (10 atoms, 3×3×3 k-mesh, 6×6×6 k-mesh for the field's response in a reduced basis, 2×2×2 k-mesh for the exact exchange in that response): 22 min on 32 vCPUs (AMD EPYC).", "Together these used 12 vCPU-hours."]}}